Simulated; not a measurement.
{"conductor": "Cu (fcc)", "boundary": "Σ27 (115)[1-10] symmetric tilt boundary", "disorientation_deg": 31.6, "guest": "B", "series": ["The resistance that guests add to the Σ27 (115)[1-10] symmetric tilt boundary of Cu (fcc)", "The resistance that B adds to conductors' grain boundaries"], "method": "Landauer transmission at zero bias between two semi-infinite perfect crystals, from plane-wave PAW DFT in our DFT code, in r²SCAN, PBEsol and LAK (the meta-GGA of Lebeda, Aschebrock and Kümmel), all on one structure. The junction's potential comes from a slab of 487 atoms, with about 15 Å or more of each crystal, k-points that span 38 Å or more, a Gaussian smearing of 0.1 eV and no search for lower electronic states. Each crystal's potential comes from a bulk run of its own. The plane waves fade out smoothly around 450 eV in r²SCAN, 360 eV in PBEsol and 570 eV in LAK. The conductance per area, G, is averaged over the electrons' energies at 300 K, with the atoms at rest, and is summed over 318 inequivalent k-points in r²SCAN, which the program refined. With G₁ and G₂ the perfect crystals' ballistic conductances, the specific resistance is 1/G − (1/G₁ + 1/G₂)/2, a formula that takes the arriving electrons' directions to be randomised. 1 fΩ m² is 10⁻¹⁵ Ω m². Those sizes and methods are of the cell with 1.0 guests per nm². The clean boundary has the same cutoffs, in its own repeat.", "structure_found_by": "The clean boundary is flat, ordered and at 0 K. 4,129 trials on interatomic potentials, ranked by the learned potential PET-MAD, proposed its forms. r²SCAN relaxed the best in a periodic bicrystal, whose boundaries are about 12 Å apart, and this is the lowest that ended soundly, or the simplest that ties with it. It was then set between two perfect crystals at r²SCAN's lattice, which were held at the offset of that bicrystal's grains, and r²SCAN relaxed the 26 Å between them again, in a slab with about 7 Å or more of each. At 1.0 guests per nm², a learned potential proposed the guest's sites, r²SCAN relaxed 7 of them, and the lowest sound one was taken. Each denser cell starts from that site in a smaller repeat, with no new search, so it needn't be the lowest form at its coverage, and whether it would form wasn't calculated. Every cell was relaxed as a bicrystal with guests at one of its two boundaries, whose grains could part and slide, and then between perfect crystals as the clean one was. The guests are an ordered array, and not a random one. The dilute guest had no moment over 0.1 μB, so no cell has spin.", "tests": "On 15 ordered grain boundaries in 11 conductors, 25 Å of each crystal in the slab changed the resistance by at most 0.5%. Relaxing a region about 10 Å thicker around each of those boundaries changed its resistance by at most 2%. As a second code, SIESTA with TBtrans repeated 200 of our smaller ordered boundaries in PBEsol, on the same structures and by the same formula. Of those, 95 had a guest, and 183 were drawn at random. It gave no result on 2 more. Our DFT code's whole resistance differed from SIESTA's by a median 1.3%, and by at most 20%. In seven null tests, in which the guest was the host's own atom in a shaken supercell, the resistance came within 1.5% of the clean boundary's, and our margin for a real change is twice that. Without the refined run, what the guests add in the main method moved by a median 0.2% of the clean boundary's resistance, and by at most 3%, in 51 cells of 19 cases. A null test at copper's coherent twin was then 3.6% off, so without that run the margin is 7% at a boundary that reflects under a tenth.", "lab_check": "We found no usable measurement of what a known amount of an impurity adds to a boundary's resistance. On elemental metals' clean boundaries this method missed its lab check, as in earlier studies, since real polycrystals resisted up to several times as much.", "doubts": ["Some of these results are doubtful; see the notes after them."], "the_dilute_site": {"about": "In r²SCAN, PBEsol and RPBE, on r²SCAN's structures, scaled to each method's lattice, at a fixed length and at 0 K. A negative energy favours the boundary over the guest's lowest site in the bulk. In 20 tests, twice the area moved such an energy by about 0.04 eV on average (3 to 6% of the mean size), and by 0.2 eV at most. The lab check above isn't of these energies.", "sort": "an added atom", "distance_from_the_boundary's_plane_A": 2.68, "segregation_energy_eV": {"r²SCAN": -1.01, "PBEsol": -1.04, "RPBE": -0.83}}, "by_coverage": [{"guests_per_nm2": 1.0, "guests'_spacing_along_their_rows_and_between_those_A": [7.6, 13.2], "doubts": ["Some of these results are doubtful; see the notes after them."], "results": {"r²SCAN": {"specific_resistance_fOhm_m2": 0.188, "conductance_per_fOhm_m2": 0.9315, "perfect_crystal's_ballistic_conductance_per_fOhm_m2": 1.13, "percent_of_channels_reflected": 17.5, "program's_estimate_of_the_k_sum's_error_in_the_conductance_percent": 0.6}, "PBEsol": {"specific_resistance_fOhm_m2": 0.185, "conductance_per_fOhm_m2": 0.9361, "perfect_crystal's_ballistic_conductance_per_fOhm_m2": 1.13, "percent_of_channels_reflected": 17.3, "program's_estimate_of_the_k_sum's_error_in_the_conductance_percent": 0.5}, "LAK": {"specific_resistance_fOhm_m2": 0.195, "conductance_per_fOhm_m2": 0.9234, "perfect_crystal's_ballistic_conductance_per_fOhm_m2": 1.13, "percent_of_channels_reflected": 18.0, "program's_estimate_of_the_k_sum's_error_in_the_conductance_percent": 0.5}}, "clean_boundary's_specific_resistance_fOhm_m2": {"r²SCAN": 0.121, "PBEsol": 0.122, "LAK": 0.124}, "added_resistance_fOhm_m2": {"r²SCAN": 0.066, "PBEsol": 0.063, "LAK": 0.071}, "added_as_percent_of_the_clean": {"r²SCAN": 54, "PBEsol": 52, "LAK": 57}, "agreement": "All 3 methods with a value have it raise the resistance, by 52% to 57%.", "in_r²SCAN": {"guest's_neighbours_within_1.25_times_its_shortest_bonds_A": {"Cu": [2.01, 2.01, 2.04, 2.04, 2.05, 2.05, 2.27, 2.42]}, "widening_over_the_clean_boundary_A": 0.04, "grains'_slide_from_the_start_A": 0.01, "largest_change_in_a_distance_under_3.5_A_from_the_start_A": 0.05, "guest's_Bader_charge_e": -0.34}, "notes_on_the_results": {"doubts": ["In r²SCAN and PBEsol and LAK this cell or the clean one lacks the second, refined self-consistent run, so their difference is less sure.", "An atom moved by 0.5 Å in the last relaxation, so this form differs from the bicrystal's."]}}, {"guests_per_nm2": 3.01, "no_result": "In the relaxation a grain distorted to its middle."}], "the_boundary": {"about": "In r²SCAN, for the clean boundary in the periodic bicrystal. A bond joins atoms within 3.05 Å. An atom is disturbed if its neighbours lie, as a root mean square, over a tenth of the shortest bond from their places in either grain. The grains are distorted even in their middles, so the bicrystal's two boundaries interact. ", "lattice_constants_A": [3.576, 3.576, 3.576], "energy_J_m2": 0.767, "excess_volume_A3_per_A2": 0.1, "repeat's_area_A2": 33.2, "the_boundary's_plane_is": "a glide plane", "disturbed_atoms_per_nm2": 72.3, "net_bonds_missing_per_nm2": 6.0, "shortest_distances_A": {"bicrystal": {"Cu–Cu": 2.41}, "bulk": {"Cu–Cu": 2.53}}}, "structure_at_1.0_guests_per_nm2": {"guest's_place_among_the_atoms_between_counted_from_0": 87, "repeat_in_the_plane_A": [[7.5851, 0.0, 0.0], [0.0, 13.1378, 0.0]], "lower_crystal": {"fills_the_heights_below_A": -0.29, "vectors_A": [[-2.5284, 0.0, 0.0], [1.2642, -6.5689, 0.0], [0.0, 2.4329, 0.6881]], "atoms_A": [["Cu", 3.782, 9.86, 6.248]]}, "atoms_between_A": [["Cu", 3.782, 1.107, 0.04], ["Cu", 5.046, 7.687, 0.043], ["Cu", 6.31, 1.108, 0.04], ["Cu", 7.574, 7.686, 0.042], ["Cu", 1.253, 1.108, 0.04], ["Cu", 2.518, 7.687, 0.043], ["Cu", 3.782, 3.546, 0.721], ["Cu", 5.046, 10.127, 0.742], ["Cu", 6.31, 3.545, 0.721], ["Cu", 7.574, 10.128, 0.74], ["Cu", 1.253, 3.545, 0.721], ["Cu", 2.518, 10.127, 0.742], ["Cu", 3.782, 5.991, 1.399], ["Cu", 5.046, 12.566, 1.421], ["Cu", 6.31, 5.991, 1.397], ["Cu", 7.574, 12.566, 1.42], ["Cu", 1.253, 5.991, 1.397], ["Cu", 2.517, 12.566, 1.421], ["Cu", 3.782, 8.438, 2.099], ["Cu", 5.045, 1.861, 2.092], ["Cu", 6.311, 8.439, 2.097], ["Cu", 7.574, 1.863, 2.092], ["Cu", 1.252, 8.439, 2.097], ["Cu", 2.518, 1.861, 2.092], ["Cu", 3.782, 10.891, 2.802], ["Cu", 5.047, 4.292, 2.757], ["Cu", 6.311, 10.89, 2.801], ["Cu", 7.574, 4.295, 2.758], ["Cu", 1.253, 10.89, 2.801], ["Cu", 2.516, 4.292, 2.757], ["Cu", 3.782, 0.191, 3.48], ["Cu", 5.05, 6.729, 3.431], ["Cu", 6.311, 0.193, 3.477], ["Cu", 7.574, 6.731, 3.432], ["Cu", 1.253, 0.193, 3.477], ["Cu", 2.513, 6.729, 3.431], ["Cu", 3.782, 2.611, 4.149], ["Cu", 5.049, 9.197, 4.144], ["Cu", 6.31, 2.614, 4.149], ["Cu", 7.574, 9.198, 4.146], ["Cu", 1.253, 2.614, 4.149], ["Cu", 2.515, 9.197, 4.144], ["Cu", 3.782, 5.022, 4.791], ["Cu", 5.05, 11.67, 4.859], ["Cu", 6.312, 5.025, 4.8], ["Cu", 7.574, 11.669, 4.86], ["Cu", 1.252, 5.025, 4.8], ["Cu", 2.514, 11.67, 4.859], ["Cu", 3.782, 7.472, 5.432], ["Cu", 5.049, 0.951, 5.551], ["Cu", 6.316, 7.475, 5.456], ["Cu", 7.574, 0.949, 5.551], ["Cu", 1.247, 7.475, 5.456], ["Cu", 2.515, 0.951, 5.551], ["Cu", 5.046, 3.346, 6.227], ["Cu", 2.518, 3.346, 6.227], ["Cu", 7.574, 3.343, 6.229], ["Cu", 3.782, 9.994, 6.16], ["Cu", 1.248, 9.982, 6.179], ["Cu", 6.315, 9.982, 6.179], ["Cu", 2.524, 5.766, 6.812], ["Cu", 5.04, 5.766, 6.812], ["Cu", 7.574, 5.761, 6.827], ["Cu", 3.782, 12.445, 6.945], ["Cu", 1.252, 12.436, 6.952], ["Cu", 6.312, 12.436, 6.952], ["Cu", 2.535, 8.266, 7.405], ["Cu", 5.029, 8.266, 7.405], ["Cu", 7.574, 8.256, 7.457], ["Cu", 3.782, 1.675, 7.657], ["Cu", 1.254, 1.673, 7.657], ["Cu", 6.31, 1.673, 7.657], ["Cu", 3.782, 4.109, 8.287], ["Cu", 1.253, 4.105, 8.297], ["Cu", 6.31, 4.105, 8.297], ["Cu", 2.527, 10.742, 8.217], ["Cu", 5.036, 10.742, 8.217], ["Cu", 7.574, 10.745, 8.235], ["Cu", 1.313, 6.587, 8.778], ["Cu", 6.25, 6.587, 8.778], ["Cu", 3.782, 6.6, 8.798], ["Cu", 1.32, 8.995, 9.423], ["Cu", 6.243, 8.995, 9.423], ["Cu", 3.782, 8.946, 9.438], ["Cu", 2.518, 13.14, 9.121], ["Cu", 5.045, 13.14, 9.121], ["Cu", 7.574, 13.152, 9.13], ["B", 7.574, 7.562, 9.998], ["Cu", 2.516, 2.406, 9.718], ["Cu", 5.047, 2.406, 9.718], ["Cu", 7.574, 2.423, 9.717], ["Cu", -0.011, 5.155, 10.261], ["Cu", 2.535, 5.057, 10.248], ["Cu", 5.028, 5.057, 10.248], ["Cu", 3.782, 11.331, 10.317], ["Cu", 1.255, 11.343, 10.325], ["Cu", 6.309, 11.343, 10.325], ["Cu", 3.782, 7.128, 11.289], ["Cu", 1.34, 7.119, 11.418], ["Cu", 6.224, 7.119, 11.418], ["Cu", 3.782, 0.761, 11.308], ["Cu", 6.311, 0.773, 11.316], ["Cu", 1.252, 0.773, 11.316], ["Cu", -0.011, 9.321, 11.439], ["Cu", 2.54, 9.394, 11.477], ["Cu", 5.023, 9.394, 11.477], ["Cu", 1.245, 3.443, 11.566], ["Cu", 6.318, 3.443, 11.566], ["Cu", 3.782, 3.407, 11.578], ["Cu", -0.011, 11.8, 12.376], ["Cu", 2.518, 11.83, 12.376], ["Cu", 5.046, 11.83, 12.376], ["Cu", -0.011, 5.352, 12.709], ["Cu", 2.53, 5.34, 12.691], ["Cu", 5.034, 5.34, 12.691], ["Cu", 1.249, 9.764, 13.472], ["Cu", 6.315, 9.764, 13.472], ["Cu", 3.782, 9.789, 13.496], ["Cu", -0.011, 2.489, 13.395], ["Cu", 2.513, 2.49, 13.399], ["Cu", 5.051, 2.49, 13.399], ["Cu", 3.782, 7.231, 13.824], ["Cu", 1.257, 7.193, 13.904], ["Cu", 6.307, 7.193, 13.904], ["Cu", 1.249, 0.331, 13.8], ["Cu", 6.314, 0.331, 13.8], ["Cu", 3.782, 0.332, 13.802], ["Cu", 1.256, 4.526, 14.631], ["Cu", 6.308, 4.526, 14.631], ["Cu", 3.782, 4.515, 14.635], ["Cu", -0.011, 11.428, 14.807], ["Cu", 5.05, 11.437, 14.809], ["Cu", 2.513, 11.437, 14.809], ["Cu", -0.011, 8.832, 15.384], ["Cu", 2.518, 8.831, 15.382], ["Cu", 5.046, 8.831, 15.382], ["Cu", 2.528, 6.356, 15.926], ["Cu", 5.035, 6.356, 15.926], ["Cu", 7.574, 6.354, 15.941], ["Cu", 1.253, 2.196, 15.495], ["Cu", 6.31, 2.196, 15.495], ["Cu", 3.782, 2.19, 15.495], ["Cu", 1.252, 13.004, 16.223], ["Cu", 6.312, 13.004, 16.223], ["Cu", 3.782, 13.004, 16.226], ["Cu", 7.574, 3.972, 16.753], ["Cu", 1.254, 10.529, 16.781], ["Cu", 3.782, 10.53, 16.779], ["Cu", 6.31, 10.529, 16.781], ["Cu", 5.047, 3.971, 16.755], ["Cu", 2.517, 3.971, 16.755], ["Cu", 1.255, 8.072, 17.4], ["Cu", 6.309, 8.072, 17.4], ["Cu", 3.782, 8.073, 17.4], ["Cu", 7.574, 1.559, 17.549], ["Cu", 2.517, 1.558, 17.55], ["Cu", 5.047, 1.558, 17.55], ["Cu", 1.256, 5.692, 18.074], ["Cu", 6.308, 5.692, 18.074], ["Cu", 3.782, 5.692, 18.078], ["Cu", 2.517, 12.222, 18.207], ["Cu", 5.046, 12.222, 18.207], ["Cu", 7.574, 12.222, 18.207], ["Cu", 2.518, 9.786, 18.817], ["Cu", 5.045, 9.786, 18.817], ["Cu", 7.574, 9.784, 18.818], ["Cu", 3.782, 3.281, 18.835], ["Cu", 1.252, 3.281, 18.838], ["Cu", 6.312, 3.281, 18.838], ["Cu", 7.574, 7.381, 19.483], ["Cu", 6.311, 0.811, 19.558], ["Cu", 5.046, 7.383, 19.484], ["Cu", 3.782, 0.811, 19.558], ["Cu", 2.518, 7.383, 19.484], ["Cu", 1.253, 0.811, 19.558], ["Cu", 7.574, 4.982, 20.172], ["Cu", 6.31, 11.498, 20.227], ["Cu", 5.046, 4.98, 20.174], ["Cu", 3.782, 11.499, 20.227], ["Cu", 2.517, 4.98, 20.174], ["Cu", 1.254, 11.498, 20.227], ["Cu", 7.574, 2.538, 20.886], ["Cu", 6.31, 9.082, 20.883], ["Cu", 5.046, 2.538, 20.884], ["Cu", 3.782, 9.083, 20.884], ["Cu", 2.518, 2.538, 20.884], ["Cu", 1.254, 9.082, 20.883], ["Cu", 7.575, 0.089, 21.586], ["Cu", 6.31, 6.671, 21.557], ["Cu", 5.046, 0.089, 21.587], ["Cu", 3.782, 6.671, 21.557], ["Cu", 2.517, 0.089, 21.587], ["Cu", 1.254, 6.671, 21.557], ["Cu", 7.575, 10.793, 22.268], ["Cu", 6.311, 4.248, 22.239], ["Cu", 5.046, 10.793, 22.268], ["Cu", 3.782, 4.248, 22.239], ["Cu", 2.518, 10.793, 22.268], ["Cu", 1.253, 4.248, 22.239], ["Cu", 7.575, 8.371, 22.942], ["Cu", 6.31, 1.811, 22.938], ["Cu", 5.046, 8.371, 22.943], ["Cu", 3.782, 1.811, 22.937], ["Cu", 2.518, 8.371, 22.943], ["Cu", 1.254, 1.811, 22.938], ["Cu", 7.575, 5.949, 23.617], ["Cu", 6.311, 12.514, 23.629], ["Cu", 5.046, 5.949, 23.617], ["Cu", 3.782, 12.514, 23.628], ["Cu", 2.518, 5.949, 23.617], ["Cu", 1.253, 12.514, 23.629], ["Cu", 7.575, 3.521, 24.301], ["Cu", 6.31, 10.081, 24.314], ["Cu", 5.046, 3.521, 24.3], ["Cu", 3.782, 10.081, 24.314], ["Cu", 2.518, 3.521, 24.3], ["Cu", 1.254, 10.081, 24.314], ["Cu", 7.575, 1.09, 24.994], ["Cu", 6.311, 7.653, 24.998], ["Cu", 5.046, 1.09, 24.994], ["Cu", 3.782, 7.653, 24.998], ["Cu", 2.518, 1.09, 24.994], ["Cu", 1.253, 7.653, 24.998]], "upper_crystal": {"fills_the_heights_above_A": 25.328, "vectors_A": [[2.5284, 0.0, 0.0], [-1.2642, 6.5689, 0.0], [0.0, -2.4329, 0.6881]], "atoms_A": [["Cu", -0.011, 9.853, 18.791]]}}, "notes_on_the_results": {"doubts": ["The bicrystal in which it was searched was distorted even in its grains' middles, so thicker grains may have another form."]}, "run_times": ["r²SCAN relaxation between two leads, in our DFT code (114 atoms): 21 s on one H200.", "r²SCAN relaxation of a bicrystal and its third vector, in our DFT code, 2 runs (216 to 217 atoms): 16 to 19 s each on one H100.", "r²SCAN relaxation between two leads, in our DFT code, in which at least one calculation stopped for want of memory: 702 s on 32 vCPUs (Intel Xeon).", "r²SCAN relaxation between two leads, in our DFT code (343 atoms): 65 s on one H100.", "r²SCAN transmission in our DFT code, 2 runs (162 to 487 atoms): 106 to 759 s each on one H100.", "PBEsol transmission in our DFT code, 2 runs (162 to 487 atoms): 123 to 755 s each on one H100.", "LAK transmission in our DFT code, 2 runs (162 to 487 atoms): 130 to 819 s each on one H100.", "r²SCAN relaxation of a bicrystal and its third vector, in our DFT code, 2 runs (72 to 73 atoms): 69 to 131 s each on 16 vCPUs (AMD EPYC, AMD EPYC 9755)."]}